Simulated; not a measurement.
{"material": "amorphous Zr₀.₈Y₀.₂O₁.₉ on 4H-SiC", "family": "amorphous insulators on GaN and silicon carbide", "design": {"channel": "4H-SiC", "host": "Zr", "guest": "Y", "share": 0.2, "nitrogen": 0}, "what": "one periodic stack of amorphous Zr₀.₈Y₀.₂O₁.₉ and 4H-SiC(0001), with two interfaces", "formula": "Y6Zr24C120H24O69Si120", "method": "Quenched from the melt with the learned potential PET-MAD, and partly relaxed in r²SCAN with the channel's inner planes held. The barriers use this stack's line-up, HSE06 edges for the channel, and dielectric-dependent PBE0 edges for the vibrating glass. The channel is two mirrored halves, whose backs are capped with hydrogen and face each other across a gap.", "check_against_measurements": {"summary": "Barriers for holes were compared with 18 photoemission values from three groups, mostly of simple oxides on GaN. A change of insulator within one group's values was 0.63 eV off, against 1.03 eV for predicting no change, but among the metal oxides alone it was hardly better than predicting no change. Barriers for electrons failed the same check (1.6 eV off, no better than no change), and oxynitrides, the interface's own dipole and the other properties are unchecked.", "properties": {"barrier for holes": {"bar": "missed, with an error in a change of 0.63 eV, where 0.5 was allowed and predicting no change gives 1.03", "least_change_taken_as_resolved": "0.65 eV"}}, "failed": {"barrier for electrons": "an error in a change of 1.63 eV, against a bar of 0.50 and 1.60 for predicting no change"}}, "known_limit": "Against 12 measured cases on GaN and SiC, ten of this method's conduction edges were within about 0.8 eV, as often high as low. MgO's was about 3 eV too low, and that of an oxide of Al and Ti 1.5 eV too high. So a change in the barrier for electrons between insulators was no better than predicting none.", "caveats": ["By our own rule, a cell is partly crystallised if its cations' strongest Bragg peak is over half a perfect crystal's. Glassy ones have 0.15 to 0.4 of it, and some lie between.", "The hybrid's gaps of these glasses can miss those of real films by about 2 eV either way. Silica's is 9.9 eV against a measured 8.9 (Afanas'ev and Stesmans, 2000), and MgO's barriers on GaN are 2.3 eV for holes and 0.1 for electrons, against a measured 1.2 and 2.8 (Supardan and colleagues, 2019)."], "quench_ps": 13.8, "partly_crystallised": false, "strongest_bragg_peak_of_the_cations": 0.315, "barriers_ev": {"electrons": 0.396, "holes": 2.06}, "r2scan_gap_at_one_k_point_ev": 2.759, "largest_force_left_ev_angstrom": 0.308, "structure_from_learned_potential": {"lattice_angstrom": [[9.228, 5.328, 0.0], [-9.228, 5.328, 0.0], [0.0, 0.0, 44.271]], "sites_fractional": [["Si", 0.9961, 0.5005, 0.6199], ["Si", 0.167, 0.8349, 0.6184], ["Si", 0.0, 0.0043, 0.6199], ["Si", 0.1661, 0.3354, 0.6182], ["Si", 0.3332, 0.6674, 0.6195], ["Si", 0.3326, 0.1661, 0.6191], ["Si", 0.4961, 0.4982, 0.6204], ["Si", 0.663, 0.8311, 0.6193], ["Si", 0.5019, 0.0028, 0.6174], ["Si", 0.6641, 0.3341, 0.6193], ["Si", 0.8353, 0.6712, 0.6191], ["Si", 0.8326, 0.1701, 0.6199], ["C", 0.1648, 0.6661, 0.6056], ["C", 0.3327, 0.0005, 0.6043], ["C", 0.166, 0.1672, 0.605], ["C", 0.3336, 0.5015, 0.6049], ["C", 0.4995, 0.8336, 0.6046], ["C", 0.4981, 0.334, 0.6053], ["C", 0.6649, 0.6652, 0.6057], ["C", 0.8313, 0.0008, 0.6061], ["C", 0.668, 0.1702, 0.6045], ["C", 0.8316, 0.5022, 0.6053], ["C", 0.0009, 0.8377, 0.605], ["C", 0.9986, 0.3356, 0.6051], ["Si", 0.1662, 0.6661, 0.5625], ["Si", 0.333, 0.0001, 0.5619], ["Si", 0.1664, 0.1663, 0.5623], ["Si", 0.3337, 0.5004, 0.5623], ["Si", 0.5, 0.8331, 0.5621], ["Si", 0.4996, 0.3337, 0.5625], ["Si", 0.666, 0.6659, 0.5626], ["Si", 0.8329, 0.0002, 0.5627], ["Si", 0.6673, 0.1676, 0.5621], ["Si", 0.8329, 0.5003, 0.5624], ["Si", 0.0002, 0.8344, 0.5622], ["Si", 0.9995, 0.3339, 0.5624], ["C", 0.1667, 0.5, 0.548], ["C", 0.3333, 0.8333, 0.548], ["C", 0.1667, 1.0, 0.548], ["C", 0.3333, 0.3333, 0.548], ["C", 0.5, 0.6667, 0.548], ["C", 0.5, 0.1667, 0.548], ["C", 0.6667, 0.5, 0.548], ["C", 0.8333, 0.8333, 0.548], ["C", 0.6667, 1.0, 0.548], ["C", 0.8333, 0.3333, 0.548], ["C", 0.0, 0.6667, 0.548], ["C", 0.0, 0.1667, 0.548], ["Si", 0.1667, 0.5, 0.5053], ["Si", 0.3333, 0.8333, 0.5053], ["Si", 0.1667, 1.0, 0.5053], ["Si", 0.3333, 0.3333, 0.5053], ["Si", 0.5, 0.6667, 0.5053], ["Si", 0.5, 0.1667, 0.5053], ["Si", 0.6667, 0.5, 0.5053], ["Si", 0.8333, 0.8333, 0.5053], ["Si", 0.6667, 1.0, 0.5053], ["Si", 0.8333, 0.3333, 0.5053], ["Si", 0.0, 0.6667, 0.5053], ["Si", 0.0, 0.1667, 0.5053], ["C", 0.1667, 0.6667, 0.491], ["C", 0.3333, 0.0, 0.491], ["C", 0.1667, 0.1667, 0.491], ["C", 0.3333, 0.5, 0.491], ["C", 0.5, 0.8333, 0.491], ["C", 0.5, 0.3333, 0.491], ["C", 0.6667, 0.6667, 0.491], ["C", 0.8333, 0.0, 0.491], ["C", 0.6667, 0.1667, 0.491], ["C", 0.8333, 0.5, 0.491], ["C", 0.0, 0.8333, 0.491], ["C", 0.0, 0.3333, 0.491], ["Si", 0.1667, 0.6667, 0.4484], ["Si", 0.3333, 0.0, 0.4484], ["Si", 0.1667, 0.1667, 0.4484], ["Si", 0.3333, 0.5, 0.4484], ["Si", 0.5, 0.8333, 0.4484], ["Si", 0.5, 0.3333, 0.4484], ["Si", 0.6667, 0.6667, 0.4484], ["Si", 0.8333, 0.0, 0.4484], ["Si", 0.6667, 0.1667, 0.4484], ["Si", 0.8333, 0.5, 0.4484], ["Si", 0.0, 0.8333, 0.4484], ["Si", 0.0, 0.3333, 0.4484], ["C", 1.0, 0.5, 0.4343], ["C", 0.1667, 0.8333, 0.4343], ["C", 0.0, 0.0, 0.4343], ["C", 0.1667, 0.3333, 0.4343], ["C", 0.3333, 0.6667, 0.4343], ["C", 0.3333, 0.1667, 0.4343], ["C", 0.5, 0.5, 0.4343], ["C", 0.6667, 0.8333, 0.4343], ["C", 0.5, 1.0, 0.4343], ["C", 0.6667, 0.3333, 0.4343], ["C", 0.8333, 0.6667, 0.4343], ["C", 0.8333, 0.1667, 0.4343], ["Si", 1.0, 0.5, 0.3915], ["Si", 0.1667, 0.8333, 0.3915], ["Si", 0.0, 0.0, 0.3915], ["Si", 0.1667, 0.3333, 0.3915], ["Si", 0.3333, 0.6667, 0.3915], ["Si", 0.3333, 0.1667, 0.3915], ["Si", 0.5, 0.5, 0.3915], ["Si", 0.6667, 0.8333, 0.3915], ["Si", 0.5, 1.0, 0.3915], ["Si", 0.6667, 0.3333, 0.3915], ["Si", 0.8333, 0.6667, 0.3915], ["Si", 0.8333, 0.1667, 0.3915], ["C", 0.1667, 0.6667, 0.3773], ["C", 0.3333, 0.0, 0.3773], ["C", 0.1667, 0.1667, 0.3773], ["C", 0.3333, 0.5, 0.3773], ["C", 0.5, 0.8333, 0.3773], ["C", 0.5, 0.3333, 0.3773], ["C", 0.6667, 0.6667, 0.3773], ["C", 0.8333, 0.0, 0.3773], ["C", 0.6667, 0.1667, 0.3773], ["C", 0.8333, 0.5, 0.3773], ["C", 0.0, 0.8333, 0.3773], ["C", 0.0, 0.3333, 0.3773], ["H", 0.1667, 0.6667, 0.3531], ["H", 0.3333, 0.0, 0.3531], ["H", 0.1667, 0.1667, 0.3531], ["H", 0.3333, 0.5, 0.3531], ["H", 0.5, 0.8333, 0.3531], ["H", 0.5, 0.3333, 0.3531], ["H", 0.6667, 0.6667, 0.3531], ["H", 0.8333, 0.0, 0.3531], ["H", 0.6667, 0.1667, 0.3531], ["H", 0.8333, 0.5, 0.3531], ["H", 0.0, 0.8333, 0.3531], ["H", 0.0, 0.3333, 0.3531], ["Si", 0.0011, 0.5058, 0.9988], ["Si", 0.1676, 0.8379, 0.9998], ["Si", 0.0016, 0.003, 0.9989], ["Si", 0.1698, 0.34, 0.999], ["Si", 0.3346, 0.6698, 0.0004], ["Si", 0.3367, 0.1726, 0.001], ["Si", 0.507, 0.5092, 0.0006], ["Si", 0.6679, 0.8403, 0.9993], ["Si", 0.5011, 0.0021, 0.9988], ["Si", 0.6694, 0.3377, 0.9996], ["Si", 0.8374, 0.6704, 0.9995], ["Si", 0.8347, 0.1734, 0.9986], ["C", 0.1673, 0.6708, 0.0137], ["C", 0.3356, 0.0046, 0.0136], ["C", 0.168, 0.1713, 0.0132], ["C", 0.3361, 0.503, 0.014], ["C", 0.5005, 0.8367, 0.0139], ["C", 0.5027, 0.3386, 0.0138], ["C", 0.6713, 0.6738, 0.0141], ["C", 0.8366, 0.0063, 0.013], ["C", 0.667, 0.1692, 0.0134], ["C", 0.8355, 0.5031, 0.0141], ["C", 0.0022, 0.8382, 0.014], ["C", 0.0031, 0.3391, 0.0131], ["Si", 0.1663, 0.6672, 0.0566], ["Si", 0.3338, 0.0007, 0.0567], ["Si", 0.1665, 0.1674, 0.0566], ["Si", 0.3336, 0.5003, 0.0568], ["Si", 0.5002, 0.834, 0.0566], ["Si", 0.5006, 0.3342, 0.0569], ["Si", 0.6676, 0.6681, 0.0567], ["Si", 0.834, 0.0011, 0.0562], ["Si", 0.6668, 0.1668, 0.0564], ["Si", 0.8339, 0.5004, 0.0567], ["Si", 0.0001, 0.8342, 0.0567], ["Si", 0.0006, 0.3344, 0.0563], ["C", 0.1667, 0.5, 0.071], ["C", 0.3333, 0.8333, 0.071], ["C", 0.1667, 1.0, 0.071], ["C", 0.3333, 0.3333, 0.071], ["C", 0.5, 0.6667, 0.071], ["C", 0.5, 0.1667, 0.071], ["C", 0.6667, 0.5, 0.071], ["C", 0.8333, 0.8333, 0.071], ["C", 0.6667, 1.0, 0.071], ["C", 0.8333, 0.3333, 0.071], ["C", 0.0, 0.6667, 0.071], ["C", 0.0, 0.1667, 0.071], ["Si", 0.1667, 0.5, 0.1137], ["Si", 0.3333, 0.8333, 0.1137], ["Si", 0.1667, 1.0, 0.1137], ["Si", 0.3333, 0.3333, 0.1137], ["Si", 0.5, 0.6667, 0.1137], ["Si", 0.5, 0.1667, 0.1137], ["Si", 0.6667, 0.5, 0.1137], ["Si", 0.8333, 0.8333, 0.1137], ["Si", 0.6667, 1.0, 0.1137], ["Si", 0.8333, 0.3333, 0.1137], ["Si", 0.0, 0.6667, 0.1137], ["Si", 0.0, 0.1667, 0.1137], ["C", 0.1667, 0.6667, 0.128], ["C", 0.3333, 0.0, 0.128], ["C", 0.1667, 0.1667, 0.128], ["C", 0.3333, 0.5, 0.128], ["C", 0.5, 0.8333, 0.128], ["C", 0.5, 0.3333, 0.128], ["C", 0.6667, 0.6667, 0.128], ["C", 0.8333, 0.0, 0.128], ["C", 0.6667, 0.1667, 0.128], ["C", 0.8333, 0.5, 0.128], ["C", 0.0, 0.8333, 0.128], ["C", 0.0, 0.3333, 0.128], ["Si", 0.1667, 0.6667, 0.1706], ["Si", 0.3333, 0.0, 0.1706], ["Si", 0.1667, 0.1667, 0.1706], ["Si", 0.3333, 0.5, 0.1706], ["Si", 0.5, 0.8333, 0.1706], ["Si", 0.5, 0.3333, 0.1706], ["Si", 0.6667, 0.6667, 0.1706], ["Si", 0.8333, 0.0, 0.1706], ["Si", 0.6667, 0.1667, 0.1706], ["Si", 0.8333, 0.5, 0.1706], ["Si", 0.0, 0.8333, 0.1706], ["Si", 0.0, 0.3333, 0.1706], ["C", 1.0, 0.5, 0.1847], ["C", 0.1667, 0.8333, 0.1847], ["C", 0.0, 0.0, 0.1847], ["C", 0.1667, 0.3333, 0.1847], ["C", 0.3333, 0.6667, 0.1847], ["C", 0.3333, 0.1667, 0.1847], ["C", 0.5, 0.5, 0.1847], ["C", 0.6667, 0.8333, 0.1847], ["C", 0.5, 1.0, 0.1847], ["C", 0.6667, 0.3333, 0.1847], ["C", 0.8333, 0.6667, 0.1847], ["C", 0.8333, 0.1667, 0.1847], ["Si", 1.0, 0.5, 0.2275], ["Si", 0.1667, 0.8333, 0.2275], ["Si", 0.0, 0.0, 0.2275], ["Si", 0.1667, 0.3333, 0.2275], ["Si", 0.3333, 0.6667, 0.2275], ["Si", 0.3333, 0.1667, 0.2275], ["Si", 0.5, 0.5, 0.2275], ["Si", 0.6667, 0.8333, 0.2275], ["Si", 0.5, 1.0, 0.2275], ["Si", 0.6667, 0.3333, 0.2275], ["Si", 0.8333, 0.6667, 0.2275], ["Si", 0.8333, 0.1667, 0.2275], ["C", 0.1667, 0.6667, 0.2417], ["C", 0.3333, 0.0, 0.2417], ["C", 0.1667, 0.1667, 0.2417], ["C", 0.3333, 0.5, 0.2417], ["C", 0.5, 0.8333, 0.2417], ["C", 0.5, 0.3333, 0.2417], ["C", 0.6667, 0.6667, 0.2417], ["C", 0.8333, 0.0, 0.2417], ["C", 0.6667, 0.1667, 0.2417], ["C", 0.8333, 0.5, 0.2417], ["C", 0.0, 0.8333, 0.2417], ["C", 0.0, 0.3333, 0.2417], ["H", 0.1667, 0.6667, 0.2659], ["H", 0.3333, 0.0, 0.2659], ["H", 0.1667, 0.1667, 0.2659], ["H", 0.3333, 0.5, 0.2659], ["H", 0.5, 0.8333, 0.2659], ["H", 0.5, 0.3333, 0.2659], ["H", 0.6667, 0.6667, 0.2659], ["H", 0.8333, 0.0, 0.2659], ["H", 0.6667, 0.1667, 0.2659], ["H", 0.8333, 0.5, 0.2659], ["H", 0.0, 0.8333, 0.2659], ["H", 0.0, 0.3333, 0.2659], ["Zr", 0.2109, 0.5807, 0.8148], ["Zr", 0.8233, 0.8487, 0.6862], ["O", 0.3972, 0.1017, 0.7124], ["O", 0.0894, 0.6, 0.771], ["O", 0.4865, 0.4917, 0.6582], ["Zr", 0.4208, 0.6808, 0.8752], ["O", 0.1764, 0.7793, 0.7119], ["O", 0.8808, 0.914, 0.8231], ["O", 0.2567, 0.2758, 0.7112], ["O", 0.4405, 0.3589, 0.8403], ["Zr", 0.3728, 0.367, 0.9348], ["Zr", 0.6954, 0.9742, 0.7395], ["O", 0.2722, 0.4919, 0.8487], ["O", 0.8552, 0.6817, 0.7768], ["O", 0.581, 0.8888, 0.8858], ["Zr", 0.4445, 0.3119, 0.6903], ["O", 0.5361, 0.162, 0.7999], ["Zr", 0.0647, 0.2052, 0.6898], ["O", 0.9928, 0.0111, 0.6578], ["O", 0.6257, 0.3464, 0.7143], ["O", 0.9927, 0.3691, 0.9125], ["O", 0.3427, 0.6703, 0.6561], ["O", 0.8437, 0.6725, 0.9631], ["Zr", 0.353, 0.9338, 0.6856], ["O", 0.2988, 0.7168, 0.9041], ["Zr", 0.179, 0.5431, 0.9318], ["O", 0.1843, 0.1793, 0.9116], ["O", 0.3466, 0.605, 0.7803], ["O", 0.4562, 0.8421, 0.7065], ["O", 0.6891, 0.1493, 0.72], ["O", 0.6735, 0.3435, 0.9629], ["Zr", 0.8052, 0.366, 0.9287], ["O", 0.1703, 0.8537, 0.9627], ["Zr", 0.7188, 0.5432, 0.7395], ["O", 0.5207, 0.5076, 0.7168], ["Y", 0.2996, 0.7339, 0.7463], ["O", 0.4226, 0.2776, 0.7636], ["O", 0.8935, 0.4935, 0.7162], ["O", 0.4584, 0.3422, 0.8968], ["O", 0.5809, 0.6331, 0.8973], ["O", 0.168, 0.8317, 0.6558], ["Zr", 0.3428, 0.4328, 0.7537], ["O", 0.8395, 0.1878, 0.9618], ["O", 0.8674, 0.7194, 0.7126], ["O", 0.6549, 0.7845, 0.7159], ["O", 0.9854, 0.3181, 0.7072], ["Y", 0.5565, 0.9673, 0.8095], ["O", 0.6679, 0.8478, 0.9626], ["Zr", 0.6261, 0.5019, 0.8722], ["O", 0.8904, 0.0263, 0.7126], ["O", 0.7702, 0.5012, 0.8999], ["O", 0.8697, 0.9426, 0.9021], ["O", 0.7527, 0.0644, 0.8374], ["Zr", 0.5399, 0.1746, 0.7493], ["Y", 0.74, 0.7446, 0.9338], ["Zr", 0.7237, 0.7363, 0.8012], ["O", 0.1784, 0.3476, 0.9605], ["O", 0.6309, 0.707, 0.8441], ["O", 0.661, 0.3324, 0.6565], ["O", 0.306, 0.5574, 0.7216], ["Zr", 0.7941, 0.3069, 0.6878], ["Y", 0.9704, 0.1559, 0.9288], ["O", 0.4946, 0.9942, 0.9618], ["O", 0.337, 0.1642, 0.6561], ["O", 0.1629, 0.33, 0.6545], ["O", 0.503, 0.0074, 0.6538], ["Zr", 0.9253, 0.5642, 0.804], ["O", 0.9774, 0.502, 0.6573], ["Y", 0.9619, 0.1696, 0.8101], ["Y", 0.9615, 0.3664, 0.7542], ["O", 0.7294, 0.512, 0.8288], ["O", 0.1417, 0.3188, 0.771], ["Zr", 0.4653, 0.6559, 0.6904], ["O", 0.3213, 0.6553, 0.9638], ["O", 0.3351, 0.1806, 0.9623], ["O", 0.3357, 0.007, 0.9068], ["O", 0.7321, 0.3914, 0.7695], ["Zr", 0.1982, 0.0115, 0.9351], ["Zr", 0.5479, 0.3545, 0.803], ["O", 0.4935, 0.9627, 0.76], ["O", 0.0923, 0.6742, 0.8285], ["Zr", 0.504, 0.9844, 0.9174], ["O", 0.2952, 0.4662, 0.9059], ["O", 0.8553, 0.6946, 0.6562], ["O", 0.5148, 0.5148, 0.963], ["O", 0.5719, 0.5389, 0.7769], ["O", 0.6575, 0.8128, 0.6567], ["O", 0.6546, 0.853, 0.7799], ["O", 0.6713, 0.1757, 0.9097], ["Zr", 0.2628, 0.3115, 0.8687], ["Zr", 0.7722, 0.9181, 0.8618], ["O", 0.0831, 0.1807, 0.8508], ["O", 0.9794, 0.3957, 0.8096], ["O", 0.8374, 0.1836, 0.6569], ["O", 0.0021, 0.5084, 0.9611], ["O", 0.3924, 0.7695, 0.8346], ["Zr", 0.9991, 0.6648, 0.6875], ["O", 0.8217, 0.1342, 0.7696], ["O", 0.0125, 0.0084, 0.961]]}, "structure_after_r2scan": {"lattice_angstrom": [[9.228, 5.328, 0.0], [-9.228, 5.328, 0.0], [0.0, 0.0, 44.271]], "sites_fractional": [["Si", 0.9942, 0.4952, 0.6195], ["Si", 0.1648, 0.8308, 0.6184], ["Si", 0.9987, 0.0004, 0.6195], ["Si", 0.1649, 0.3323, 0.6185], ["Si", 0.3323, 0.6658, 0.6199], ["Si", 0.3305, 0.1632, 0.6185], ["Si", 0.495, 0.4945, 0.6204], ["Si", 0.6622, 0.8276, 0.6193], ["Si", 0.5016, 0.0007, 0.6178], ["Si", 0.6632, 0.3311, 0.6192], ["Si", 0.8341, 0.6673, 0.6185], ["Si", 0.8315, 0.1654, 0.6196], ["C", 0.1636, 0.6627, 0.6057], ["C", 0.3316, 0.9973, 0.6046], ["C", 0.1645, 0.1648, 0.6048], ["C", 0.3324, 0.4996, 0.6054], ["C", 0.4989, 0.8316, 0.6049], ["C", 0.4974, 0.3312, 0.6052], ["C", 0.6638, 0.662, 0.6056], ["C", 0.8301, 0.9971, 0.6059], ["C", 0.6673, 0.1673, 0.6046], ["C", 0.8305, 0.4988, 0.6051], ["C", 0.0, 0.8347, 0.6049], ["C", 0.9977, 0.3317, 0.605], ["Si", 0.1661, 0.6655, 0.5625], ["Si", 0.3328, 0.9994, 0.562], ["Si", 0.166, 0.1659, 0.5622], ["Si", 0.3334, 0.5001, 0.5625], ["Si", 0.4999, 0.8328, 0.5623], ["Si", 0.4997, 0.3333, 0.5624], ["Si", 0.6657, 0.6652, 0.5625], ["Si", 0.8325, 0.9995, 0.5626], ["Si", 0.6671, 0.167, 0.5621], ["Si", 0.8326, 0.4996, 0.5623], ["Si", 0.0002, 0.834, 0.5621], ["Si", 0.9994, 0.3332, 0.5623], ["C", 0.1667, 0.5, 0.548], ["C", 0.3333, 0.8333, 0.548], ["C", 0.1667, 1.0, 0.548], ["C", 0.3333, 0.3333, 0.548], ["C", 0.5, 0.6667, 0.548], ["C", 0.5, 0.1667, 0.548], ["C", 0.6667, 0.5, 0.548], ["C", 0.8333, 0.8333, 0.548], ["C", 0.6667, 1.0, 0.548], ["C", 0.8333, 0.3333, 0.548], ["C", 0.0, 0.6667, 0.548], ["C", 0.0, 0.1667, 0.548], ["Si", 0.1667, 0.5, 0.5053], ["Si", 0.3333, 0.8333, 0.5053], ["Si", 0.1667, 1.0, 0.5053], ["Si", 0.3333, 0.3333, 0.5053], ["Si", 0.5, 0.6667, 0.5053], ["Si", 0.5, 0.1667, 0.5053], ["Si", 0.6667, 0.5, 0.5053], ["Si", 0.8333, 0.8333, 0.5053], ["Si", 0.6667, 1.0, 0.5053], ["Si", 0.8333, 0.3333, 0.5053], ["Si", 0.0, 0.6667, 0.5053], ["Si", 0.0, 0.1667, 0.5053], ["C", 0.1667, 0.6667, 0.491], ["C", 0.3333, 0.0, 0.491], ["C", 0.1667, 0.1667, 0.491], ["C", 0.3333, 0.5, 0.491], ["C", 0.5, 0.8333, 0.491], ["C", 0.5, 0.3333, 0.491], ["C", 0.6667, 0.6667, 0.491], ["C", 0.8333, 0.0, 0.491], ["C", 0.6667, 0.1667, 0.491], ["C", 0.8333, 0.5, 0.491], ["C", 0.0, 0.8333, 0.491], ["C", 0.0, 0.3333, 0.491], ["Si", 0.1667, 0.6667, 0.4484], ["Si", 0.3333, 0.0, 0.4484], ["Si", 0.1667, 0.1667, 0.4484], ["Si", 0.3333, 0.5, 0.4484], ["Si", 0.5, 0.8333, 0.4484], ["Si", 0.5, 0.3333, 0.4484], ["Si", 0.6667, 0.6667, 0.4484], ["Si", 0.8333, 0.0, 0.4484], ["Si", 0.6667, 0.1667, 0.4484], ["Si", 0.8333, 0.5, 0.4484], ["Si", 0.0, 0.8333, 0.4484], ["Si", 0.0, 0.3333, 0.4484], ["C", 1.0, 0.5, 0.4343], ["C", 0.1667, 0.8333, 0.4343], ["C", 0.0, 0.0, 0.4343], ["C", 0.1667, 0.3333, 0.4343], ["C", 0.3333, 0.6667, 0.4343], ["C", 0.3333, 0.1667, 0.4343], ["C", 0.5, 0.5, 0.4343], ["C", 0.6667, 0.8333, 0.4343], ["C", 0.5, 1.0, 0.4343], ["C", 0.6667, 0.3333, 0.4343], ["C", 0.8333, 0.6667, 0.4343], ["C", 0.8333, 0.1667, 0.4343], ["Si", 1.0, 0.5, 0.3915], ["Si", 0.1667, 0.8333, 0.3915], ["Si", 0.0, 0.0, 0.3915], ["Si", 0.1667, 0.3333, 0.3915], ["Si", 0.3333, 0.6667, 0.3915], ["Si", 0.3333, 0.1667, 0.3915], ["Si", 0.5, 0.5, 0.3915], ["Si", 0.6667, 0.8333, 0.3915], ["Si", 0.5, 1.0, 0.3915], ["Si", 0.6667, 0.3333, 0.3915], ["Si", 0.8333, 0.6667, 0.3915], ["Si", 0.8333, 0.1667, 0.3915], ["C", 0.1667, 0.6667, 0.3773], ["C", 0.3333, 0.0, 0.3773], ["C", 0.1667, 0.1667, 0.3773], ["C", 0.3333, 0.5, 0.3773], ["C", 0.5, 0.8333, 0.3773], ["C", 0.5, 0.3333, 0.3773], ["C", 0.6667, 0.6667, 0.3773], ["C", 0.8333, 0.0, 0.3773], ["C", 0.6667, 0.1667, 0.3773], ["C", 0.8333, 0.5, 0.3773], ["C", 0.0, 0.8333, 0.3773], ["C", 0.0, 0.3333, 0.3773], ["H", 0.1667, 0.6667, 0.3531], ["H", 0.3333, 0.0, 0.3531], ["H", 0.1667, 0.1667, 0.3531], ["H", 0.3333, 0.5, 0.3531], ["H", 0.5, 0.8333, 0.3531], ["H", 0.5, 0.3333, 0.3531], ["H", 0.6667, 0.6667, 0.3531], ["H", 0.8333, 0.0, 0.3531], ["H", 0.6667, 0.1667, 0.3531], ["H", 0.8333, 0.5, 0.3531], ["H", 0.0, 0.8333, 0.3531], ["H", 0.0, 0.3333, 0.3531], ["Si", 0.999, 0.5003, 0.999], ["Si", 0.1661, 0.8339, 0.0006], ["Si", 0.0025, 0.9995, 0.9992], ["Si", 0.1691, 0.3362, 0.9997], ["Si", 0.3335, 0.6683, 0.999], ["Si", 0.3349, 0.1672, 0.0013], ["Si", 0.5048, 0.5055, 0.0002], ["Si", 0.6653, 0.8385, 0.9988], ["Si", 0.5008, 0.0006, 0.0012], ["Si", 0.6688, 0.3336, 0.9996], ["Si", 0.8362, 0.6683, 0.9993], ["Si", 0.8355, 0.1688, 0.0004], ["C", 0.1662, 0.6667, 0.0134], ["C", 0.3337, 0.0013, 0.0146], ["C", 0.168, 0.1685, 0.0137], ["C", 0.3358, 0.5022, 0.0136], ["C", 0.4989, 0.833, 0.0143], ["C", 0.5019, 0.3356, 0.0134], ["C", 0.6692, 0.6714, 0.0134], ["C", 0.8355, 0.0011, 0.0133], ["C", 0.6682, 0.1677, 0.0145], ["C", 0.8341, 0.5008, 0.0138], ["C", 0.0008, 0.8342, 0.0143], ["C", 0.003, 0.3361, 0.0139], ["Si", 0.1662, 0.6664, 0.0564], ["Si", 0.3331, 0.0002, 0.0571], ["Si", 0.1664, 0.1669, 0.0567], ["Si", 0.3338, 0.5005, 0.0566], ["Si", 0.4997, 0.8327, 0.0568], ["Si", 0.5005, 0.3338, 0.0567], ["Si", 0.6671, 0.6677, 0.0564], ["Si", 0.8336, 0.9998, 0.0564], ["Si", 0.6671, 0.1669, 0.0569], ["Si", 0.8338, 0.5001, 0.0565], ["Si", 0.9997, 0.8333, 0.0567], ["Si", 0.0007, 0.3341, 0.0566], ["C", 0.1667, 0.5, 0.071], ["C", 0.3333, 0.8333, 0.071], ["C", 0.1667, 1.0, 0.071], ["C", 0.3333, 0.3333, 0.071], ["C", 0.5, 0.6667, 0.071], ["C", 0.5, 0.1667, 0.071], ["C", 0.6667, 0.5, 0.071], ["C", 0.8333, 0.8333, 0.071], ["C", 0.6667, 1.0, 0.071], ["C", 0.8333, 0.3333, 0.071], ["C", 0.0, 0.6667, 0.071], ["C", 0.0, 0.1667, 0.071], ["Si", 0.1667, 0.5, 0.1137], ["Si", 0.3333, 0.8333, 0.1137], ["Si", 0.1667, 1.0, 0.1137], ["Si", 0.3333, 0.3333, 0.1137], ["Si", 0.5, 0.6667, 0.1137], ["Si", 0.5, 0.1667, 0.1137], ["Si", 0.6667, 0.5, 0.1137], ["Si", 0.8333, 0.8333, 0.1137], ["Si", 0.6667, 1.0, 0.1137], ["Si", 0.8333, 0.3333, 0.1137], ["Si", 0.0, 0.6667, 0.1137], ["Si", 0.0, 0.1667, 0.1137], ["C", 0.1667, 0.6667, 0.128], ["C", 0.3333, 0.0, 0.128], ["C", 0.1667, 0.1667, 0.128], ["C", 0.3333, 0.5, 0.128], ["C", 0.5, 0.8333, 0.128], ["C", 0.5, 0.3333, 0.128], ["C", 0.6667, 0.6667, 0.128], ["C", 0.8333, 0.0, 0.128], ["C", 0.6667, 0.1667, 0.128], ["C", 0.8333, 0.5, 0.128], ["C", 0.0, 0.8333, 0.128], ["C", 0.0, 0.3333, 0.128], ["Si", 0.1667, 0.6667, 0.1706], ["Si", 0.3333, 0.0, 0.1706], ["Si", 0.1667, 0.1667, 0.1706], ["Si", 0.3333, 0.5, 0.1706], ["Si", 0.5, 0.8333, 0.1706], ["Si", 0.5, 0.3333, 0.1706], ["Si", 0.6667, 0.6667, 0.1706], ["Si", 0.8333, 0.0, 0.1706], ["Si", 0.6667, 0.1667, 0.1706], ["Si", 0.8333, 0.5, 0.1706], ["Si", 0.0, 0.8333, 0.1706], ["Si", 0.0, 0.3333, 0.1706], ["C", 1.0, 0.5, 0.1847], ["C", 0.1667, 0.8333, 0.1847], ["C", 0.0, 0.0, 0.1847], ["C", 0.1667, 0.3333, 0.1847], ["C", 0.3333, 0.6667, 0.1847], ["C", 0.3333, 0.1667, 0.1847], ["C", 0.5, 0.5, 0.1847], ["C", 0.6667, 0.8333, 0.1847], ["C", 0.5, 1.0, 0.1847], ["C", 0.6667, 0.3333, 0.1847], ["C", 0.8333, 0.6667, 0.1847], ["C", 0.8333, 0.1667, 0.1847], ["Si", 1.0, 0.5, 0.2275], ["Si", 0.1667, 0.8333, 0.2275], ["Si", 0.0, 0.0, 0.2275], ["Si", 0.1667, 0.3333, 0.2275], ["Si", 0.3333, 0.6667, 0.2275], ["Si", 0.3333, 0.1667, 0.2275], ["Si", 0.5, 0.5, 0.2275], ["Si", 0.6667, 0.8333, 0.2275], ["Si", 0.5, 1.0, 0.2275], ["Si", 0.6667, 0.3333, 0.2275], ["Si", 0.8333, 0.6667, 0.2275], ["Si", 0.8333, 0.1667, 0.2275], ["C", 0.1667, 0.6667, 0.2417], ["C", 0.3333, 0.0, 0.2417], ["C", 0.1667, 0.1667, 0.2417], ["C", 0.3333, 0.5, 0.2417], ["C", 0.5, 0.8333, 0.2417], ["C", 0.5, 0.3333, 0.2417], ["C", 0.6667, 0.6667, 0.2417], ["C", 0.8333, 0.0, 0.2417], ["C", 0.6667, 0.1667, 0.2417], ["C", 0.8333, 0.5, 0.2417], ["C", 0.0, 0.8333, 0.2417], ["C", 0.0, 0.3333, 0.2417], ["H", 0.1667, 0.6667, 0.2659], ["H", 0.3333, 0.0, 0.2659], ["H", 0.1667, 0.1667, 0.2659], ["H", 0.3333, 0.5, 0.2659], ["H", 0.5, 0.8333, 0.2659], ["H", 0.5, 0.3333, 0.2659], ["H", 0.6667, 0.6667, 0.2659], ["H", 0.8333, 0.0, 0.2659], ["H", 0.6667, 0.1667, 0.2659], ["H", 0.8333, 0.5, 0.2659], ["H", 0.0, 0.8333, 0.2659], ["H", 0.0, 0.3333, 0.2659], ["Zr", 0.1731, 0.5212, 0.8094], ["Zr", 0.8219, 0.835, 0.6854], ["O", 0.3855, 0.0668, 0.7111], ["O", 0.0669, 0.5532, 0.7694], ["O", 0.4832, 0.4852, 0.6582], ["Zr", 0.3663, 0.6493, 0.8697], ["O", 0.1704, 0.7473, 0.7107], ["O", 0.8442, 0.8347, 0.8282], ["O", 0.2445, 0.2532, 0.712], ["O", 0.423, 0.3052, 0.8421], ["Zr", 0.3576, 0.3479, 0.9362], ["Zr", 0.6826, 0.9419, 0.7393], ["O", 0.2409, 0.4492, 0.8463], ["O", 0.8249, 0.6429, 0.7756], ["O", 0.5431, 0.7984, 0.8942], ["Zr", 0.4319, 0.2861, 0.6908], ["O", 0.5274, 0.1261, 0.7997], ["Zr", 0.0563, 0.1933, 0.6887], ["O", 0.9904, 0.0027, 0.6575], ["O", 0.6088, 0.3106, 0.7141], ["O", 0.9943, 0.3365, 0.9139], ["O", 0.3422, 0.6755, 0.657], ["O", 0.8378, 0.6707, 0.9629], ["Zr", 0.3494, 0.9, 0.6844], ["O", 0.2377, 0.6685, 0.8997], ["Zr", 0.1669, 0.5203, 0.9319], ["O", 0.1779, 0.1596, 0.9116], ["O", 0.3415, 0.5873, 0.7798], ["O", 0.4587, 0.8219, 0.7078], ["O", 0.6969, 0.1358, 0.7234], ["O", 0.6734, 0.3299, 0.9628], ["Zr", 0.8005, 0.3119, 0.9316], ["O", 0.169, 0.8451, 0.9637], ["Zr", 0.715, 0.5181, 0.7373], ["O", 0.5166, 0.4827, 0.717], ["Y", 0.2855, 0.7029, 0.7459], ["O", 0.4002, 0.2337, 0.7634], ["O", 0.8724, 0.473, 0.7146], ["O", 0.4551, 0.329, 0.9002], ["O", 0.6854, 0.6325, 0.8866], ["O", 0.1626, 0.8217, 0.6559], ["Zr", 0.3325, 0.4088, 0.7541], ["O", 0.8431, 0.1768, 0.9638], ["O", 0.867, 0.7055, 0.7123], ["O", 0.6521, 0.7586, 0.7151], ["O", 0.9795, 0.3062, 0.7072], ["Y", 0.5328, 0.9171, 0.8095], ["O", 0.6568, 0.8455, 0.9617], ["Zr", 0.6302, 0.4392, 0.873], ["O", 0.8815, 0.0111, 0.7117], ["O", 0.7597, 0.4019, 0.8959], ["O", 0.847, 0.9103, 0.9042], ["O", 0.7197, 0.0022, 0.8407], ["Zr", 0.5239, 0.1409, 0.7489], ["Y", 0.7111, 0.7138, 0.9342], ["Zr", 0.6817, 0.6879, 0.8022], ["O", 0.1797, 0.3425, 0.9615], ["O", 0.5609, 0.6806, 0.8391], ["O", 0.6591, 0.3256, 0.6565], ["O", 0.3057, 0.5361, 0.721], ["Zr", 0.7814, 0.2853, 0.6876], ["Y", 0.95, 0.1145, 0.9285], ["O", 0.4951, 0.9968, 0.9649], ["O", 0.3302, 0.1604, 0.6553], ["O", 0.161, 0.3256, 0.655], ["O", 0.5045, 0.0055, 0.6544], ["Zr", 0.8945, 0.5242, 0.8018], ["O", 0.9728, 0.4883, 0.6569], ["Y", 0.9251, 0.1334, 0.8162], ["Y", 0.9288, 0.3146, 0.7547], ["O", 0.7054, 0.4734, 0.8272], ["O", 0.1387, 0.3163, 0.7752], ["Zr", 0.4636, 0.6357, 0.6898], ["O", 0.3236, 0.6601, 0.9619], ["O", 0.3319, 0.1675, 0.9627], ["O", 0.3526, 0.98, 0.9109], ["O", 0.7161, 0.3576, 0.7685], ["Zr", 0.2068, 0.9955, 0.9343], ["Zr", 0.5211, 0.3087, 0.803], ["O", 0.4818, 0.931, 0.7598], ["O", 0.0591, 0.6163, 0.8267], ["Zr", 0.5071, 0.9341, 0.9244], ["O", 0.3044, 0.4611, 0.9051], ["O", 0.8523, 0.6851, 0.6557], ["O", 0.509, 0.5076, 0.9621], ["O", 0.5381, 0.4916, 0.7784], ["O", 0.6569, 0.8066, 0.6567], ["O", 0.6392, 0.8166, 0.7783], ["O", 0.69, 0.1059, 0.9141], ["Zr", 0.2528, 0.2836, 0.8686], ["Zr", 0.7359, 0.8431, 0.8648], ["O", 0.0795, 0.145, 0.8497], ["O", 0.9409, 0.3466, 0.8088], ["O", 0.8351, 0.1722, 0.6569], ["O", 0.9966, 0.4908, 0.9613], ["O", 0.3412, 0.7355, 0.8318], ["Zr", 0.9921, 0.6474, 0.6863], ["O", 0.8167, 0.0883, 0.7715], ["O", 0.0176, 0.0032, 0.962]]}, "definitions": "The barrier for holes is the channel's valence edge less the insulator's, and that for electrons is the insulator's conduction edge less the channel's. By our own rule, the glass's valence edge passes over one filled level for every 20 anions, which in oxides usually puts it 0.2 to 0.7 eV under the highest, and with nitrogen can put it further. Its conduction edge passes over up to as many empty levels that are spread over fewer than ten atoms.", "run_times": ["r²SCAN and HSE06 on the channel's crystal (8 atoms): 8 s on 16 vCPUs (Intel Xeon).", "melt, quench and vibrations of the glass with PET-MAD, 6 runs (87 atoms): 726 to 2,023 s each on 4 vCPUs (AMD EPYC, Intel Xeon).", "r²SCAN relaxation of the glass in the DFT code, 6 runs (87 atoms): 100 to 357 s each on 16 vCPUs (AMD EPYC, Intel Xeon).", "levels of the glass in the DFT code, once with HSE06 and twice with dielectric-dependent PBE0, 6 runs (87 atoms): 132 to 382 s each on 16 vCPUs (AMD EPYC).", "melt and quench of the insulator on the channel with PET-MAD, 10 runs (267 atoms): 751 to 1,616 s each on 16 vCPUs (AMD EPYC, Intel Xeon).", "r²SCAN relaxation of the stack in the DFT code, 10 runs (363 atoms): 174 to 287 s each on 16 vCPUs (AMD EPYC, Intel Xeon)."]}